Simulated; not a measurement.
{"property": "binding energies and charge levels of a defect pair", "host": "zinc-blende InP", "formula": "InP", "space_group": "F-43m", "defect": "Se on a site of P next to Si on a site of In", "symbol": "Se_P–Si_In", "method": "The defects' values and the gaps are calculated by DFT, and not measured. The main ones are the hybrid HSE06's, with r²SCAN's beside them where those were obtained. The program is the DFT code, a plane-wave PAW code, at 420 eV, with one mean-value k-point in each supercell. In every functional the cell is held at r²SCAN's lattice, and the host's sites and the distances between them are r²SCAN's. At each charge r²SCAN relaxed many starts in the small cell (sites, bonds made or broken, spins and random moves), and the best of those in the main cell. HSE06 then relaxed the best few at the charges that might be stable, with further starts where a carrier might settle on one atom. In the main cell the lowest states' energies add r²SCAN's change from that k-point to a 2×2×2 mesh. Charged cells have Kumagai and Oba's correction (Phys. Rev. B 89, 195205), by our own code, with the static permittivity. Band edges are the perfect crystal's in the same functional, a hybrid's from a coarse mesh plus r²SCAN's change to a fine one, and they aren't shifted to the measured gap. As a check of the size, r²SCAN's lowest structures were relaxed again in the large cell. There is no spin–orbit coupling, dispersion term or vibrational energy. Each run's spin is collinear and fixed. Open shells with no net spin were tried only on dangling bonds in a covalent crystal, or where some moments had turned over by themselves. Holes on separate anions were mostly tried only with parallel spins, so their net spin is undecided.", "known_error": "Against 60 measured levels of pairs, most of them in Si and none a deep one in an oxide, this method's HSE06 missed by 0.09 eV on average and by at most 0.42, so close levels or spins may be in the wrong order, and 14 of the 60 came out metastable or at or beyond a band's edge. Against 18 measured binding energies HSE06 missed by 0.21 eV on average and by at most 0.74, nearly always binding too strongly. Other functionals' values weren't checked against measurements. Levels in wide-gap oxides and nitrides are probably less sure, since they move with the share of exact exchange. The large cell moved about 95% of r²SCAN's levels and bindings by 0.09 eV or less, though it tends to move a layered host's further. Searching 61 defects again, with three times the random moves, found a lower state in HSE06 for 5 of them, by 0.2 to 0.5 eV, and at 7 of 183 stable charges.", "definitions": "The two parts are nearest neighbours of their kinds of site, and an interstitial lies beside its partner or on an atom beside it. A binding energy is the separate parts' energy less the pair's, so it's positive where they attract. At a fixed charge the parts share it in the cheapest way that their counted states allow, which may leave a hole (h⁺) or an electron (e⁻) to the crystal. At a given Fermi level each has its own stable charge, and electrons come and go at that level. A neutral defect is the lowest of its neutral state and its charged ones with their carriers given to the crystal, at the band's edge or self-trapped. Each charge has the lowest sites, shape and spin that were found for it, so a level may join states on unlike sites. Levels are thermodynamic. Stable charges, structures and unlabelled values are HSE06's. A level at or just beyond an edge is of a localised state, and may lie inside the real gap, above all where HSE06's is too narrow. Another functional's values are for the same charges, from its own valence band, and may lie outside its own gap. They're left out where no such state was obtained in it, or its lowest isn't counted. A state isn't counted if a carrier has over 30% of its weight spread on the far half of the atoms, so shallow, hydrogen-like levels are missing, and such a donor or acceptor shows as charged across the gap. Nor is one in which the host breaks down at an extreme charge, by joining its anions with more holes than the parts bring or by further atoms leaving their sites, though most that have a milder charge's shape do count, as do most pairs with v_O at +2. Such states weren't searched in full. A state's energy is its cell's less the perfect cell's, with its electrons exchanged at the valence band's top and no reservoir for its atoms. Its nearest atoms are in Å from its middle. An atom's moment is the spin in its share of the cell, which can be a neighbour's dangling bond's. A small v is a vacancy.", "notes_with_values_in_HSE06_unless_they_name_another_method": [], "band_gap_eV": {"HSE06": 1.35, "r2SCAN": 1.03}, "binding_energies": {"at_fixed_charge": [{"reaction": "Se_P(+1) + Si_In(+1) → Se_P–Si_In(+2)", "binding_eV": {"HSE06": -0.58, "r2SCAN": -0.58, "r2SCAN_in_the_large_cell": -0.58}}], "by_fermi_level_in_HSE06": [{"fermi_level": "the valence band's top", "reaction": "Se_P(+1) + Si_In(+1) → Se_P–Si_In(+2)", "binding_eV": {"HSE06": -0.58}}, {"fermi_level": "mid-gap", "reaction": "Se_P(+1) + Si_In(+1) → Se_P–Si_In(+2)", "binding_eV": {"HSE06": -0.58}}, {"fermi_level": "the conduction band's bottom", "reaction": "Se_P(+1) + Si_In(+1) → Se_P–Si_In(+2)", "binding_eV": {"HSE06": -0.58}}], "between_neutral_defects_in_HSE06": {"binding_eV": {"HSE06": -0.58}, "with_their_carriers_in_the_crystal": ["Se_P–Si_In(+2)", "Se_P(+1)", "Si_In(+1)"]}, "further_apart_in_r2SCAN": {"charge": 2, "about": "Some pairings beyond nearest neighbours, on the nearest pair's kinds of site, each relaxed once at its spin, with no search. A negative energy means that it's bound more strongly.", "pairings": [{"sites_apart_Å": 4.9, "energy_above_the_nearest_pair_eV": {"r2SCAN": -0.36}}]}}, "stable_charges_in_HSE06": [2], "charge_transition_levels": [], "levels_at_or_just_beyond_an_edge_in_HSE06": [{"transition": "(+2/0)", "above_valence_band_eV": {"HSE06": 1.36, "r2SCAN": 1.1, "r2SCAN_in_the_large_cell": 1.1}, "below_conduction_band_in_HSE06_eV": -0.01}], "parts_alone": {"Se_P": {"stable_charges_in_HSE06": [1], "charge_transition_levels": []}, "Si_In": {"stable_charges_in_HSE06": [1], "charge_transition_levels": []}}, "states": [{"method": "HSE06, with r²SCAN's change to the finer mesh in its energy", "charge": 2, "stable_for_fermi_levels_eV": [0.0, 1.35], "net_spin_μB": 0, "structure": "One Si lies on a 4-fold site of In, with 3 P at 2.29 Å and 1 Se at 2.42 Å. One Se lies on a 4-fold site of P, with 1 Si at 2.42 Å and 3 In at 2.84 Å. Those two atoms are 2.42 Å apart.", "energy_eV": {"HSE06": 249.938}, "of_which_Kumagai_Oba_correction_eV": 0.326, "nearest_atoms": ["Si 0.70 -0.70 0.70", "Se -0.70 0.70 -0.70", "P -0.71 -1.97 1.97", "P 1.97 -1.97 -0.71", "P 1.97 0.71 1.97", "In -2.43 -0.75 -2.43", "In -2.43 2.43 0.75", "In 0.75 2.43 -2.43"]}, {"method": "HSE06, with r²SCAN's change to the finer mesh in its energy", "charge": 1, "stable_for_fermi_levels_eV": null, "net_spin_μB": 1, "structure": "One Se lies on a 4-fold site of P, with 3 In at 2.68 to 2.69 Å and 1 Si at 2.82 Å. One Si lies on a 4-fold site of In, with 3 P at 2.29 Å and 1 Se at 2.82 Å. Those two atoms are 2.82 Å apart. Its largest moments, in μB, are 0.39 on Si and 0.13 on Se.", "energy_eV": {"HSE06": 251.34}, "of_which_Kumagai_Oba_correction_eV": 0.078}, {"method": "HSE06, with r²SCAN's change to the finer mesh in its energy", "charge": 0, "stable_for_fermi_levels_eV": null, "net_spin_μB": 0, "structure": "One Si lies between the sites, with 3 P at 2.34 Å. One Se lies on a 4-fold site of P, with 3 In at 2.65 to 2.66 Å. A 4-fold site of In is empty, 1.38 Å from the Si and 2.45 Å from the Se. Those two atoms are 3.83 Å apart.", "energy_eV": {"HSE06": 252.656}, "of_which_Kumagai_Oba_correction_eV": 0}], "search": {"charges_tried": [-2, -1, 0, 1, 2, 3, 4], "r2SCAN_relaxations_in_the_small_cell": 356, "r2SCAN_relaxations_in_the_main_cell": 39, "HSE06_relaxations": 7}, "host_crystal": {"lattice": "relaxed in r²SCAN", "primitive_cell_Å": ["2.9536 -2.9536 0.0000", "-2.9536 0.0000 -2.9536", "2.9536 2.9536 0.0000"], "atoms_Å": ["In 0.0000 0.0000 0.0000", "P 1.4768 -1.4768 -1.4768"], "static_permittivity_in_r2SCAN_xx_yy_zz": [12.7, 12.7, 12.7], "supercells": {"small": {"atoms": 64, "nearest_image_Å": 11.8}, "main": {"atoms": 216, "nearest_image_Å": 17.7, "matrix": [[-3, -6, -3], [-3, 0, 3], [-3, 0, -3]], "k_point": [0.23, -0.23, -0.25]}, "large": {"atoms": 512, "nearest_image_Å": 23.6}}}, "run_times": ["search of many r²SCAN relaxations, four at a time, in the small cell, 11 runs (64 atoms): 942 to 1,989 s each on 16 vCPUs (AMD EPYC).", "r²SCAN relaxation, in the main cell, 41 runs: 4 to 15 s each on one H100.", "HSE06 band edges, in the primitive cell (2 atoms): 10 s on 32 vCPUs (AMD EPYC).", "r²SCAN band edges, in the primitive cell, 2 runs (2 atoms): 5 to 24 s each on 32 vCPUs (AMD EPYC).", "HSE06 relaxation, in the main cell, 8 runs: 12 to 35 s each on one H100.", "r²SCAN single point, in the main cell on 2×2×2 k-points, 16 runs: 9 to 17 s each on one H100.", "r²SCAN single point, in the main cell, 5 runs: 5 to 7 s each on one H100.", "r²SCAN relaxation, in the large cell, 4 runs: 12 to 36 s each on one H100."]}